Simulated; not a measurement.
{"formula": "CuAg2Au2Zn", "space_group": "Pmc2_1", "property": "plasma frequency and Fermi velocity", "method": {"name": "r²SCAN", "program": "The DFT code and BoltzTraP2 26.3.1", "known_error": "In our tests on 28 metals, its plasma frequencies missed the measured ones by 13% in the median and were mostly too high, most of all in the magnets Fe and FeSn, at 1.7 and 2.6 times the measured."}, "notes": ["BoltzTraP2 interpolated the bands from 9384 irreducible k-points. The sums over the Fermi surface are at 300 K, without spin–orbit coupling. The plasma frequency is Drude's, unscreened. All electrons are taken to have one mean free path λ, which isn't calculated. Correlations that make electrons heavier are left out."], "structure": {"cell": {"a": 3.927, "b": 8.563, "c": 5.659}, "sites": [["Cu", "2a", 0, -0.0012, 0], ["Ag", "2a", 0, 0.323, 0.4843], ["Ag", "2b", 0.5, 0.4989, 0.7344], ["Au", "2a", 0, 0.3143, 0.9826], ["Au", "2b", 0.5, 0.1362, 0.2515], ["Zn", "2b", 0.5, 0.1665, 0.7464]], "relaxed_in": "r²SCAN", "starting_structure": "a calculated one from the Alexandria database"}, "values": {"plasma_frequency_eV": 6.32, "rms_fermi_velocity_1e5_m_per_s": 10.5, "resistivity_times_mean_free_path_1e-16_ohm_m2": 13.9, "lowest_plasma_frequency_eV": 6.22, "highest_plasma_frequency_eV": 6.42, "resistivity_times_mean_free_path_along_best_axis_1e-16_ohm_m2": 13.3, "resistivity_times_mean_free_path_along_worst_axis_1e-16_ohm_m2": 14.6}, "ground_state": {"method": "r²SCAN", "program": "dft", "energy_above_hull_meV_per_atom": 20, "magnetic_order": "none"}, "notes_on_the_results": {"notes": ["The plasma frequency is 6.42 eV along a, 6.32 along c and 6.22 along b, with a root mean square of 6.32. On their own k-mesh, these sums have 0.22 states per eV and atom at the Fermi level.", "The resistivity times λ is 13.3 × 10⁻¹⁶ Ω m² along a, 13.7 along c and 14.6 along b, with a harmonic mean of 13.9."]}, "run_times": {"this_property": ["r²SCAN single point with band energies, 27 runs (12 atoms, 240 k-points): from 15 s (bands at 84 k-points) to 2.3 min (bands at 782 k-points) on 16 vCPUs, summing to 31 min.", "BoltzTraP2, band interpolation and Boltzmann transport, 4 runs (12 atoms): from 16 s (7 bands, 195 irreducible k-points) to 36 s (8 bands, 1,278 irreducible k-points) on 4 vCPUs (Intel Xeon), summing to 93 s.", "BoltzTraP2, band interpolation and Boltzmann transport, 2 runs (12 atoms, 8 bands): 50 s (3,504 irreducible k-points) and 5.3 min (9,384 irreducible k-points) on 32 vCPUs (AMD EPYC).", "Together these used 12 vCPU-hours."]}}